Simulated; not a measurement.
{"formula": "SrRh2O6", "space_group": "P-31m", "property": "electronic permittivity and Born charges", "method": {"name": "HSE06 perturbation theory, with the ions held, on the structure from r²SCAN, in its magnetic order and averaged over that order's domains", "program": "dft", "known_error": "In our tests of HSE06 on 15 magnetic insulators, beside four in which it gave no value or didn't finish, the electronic permittivity was typically 6% from the measured one, and no crystal's mean error was much over 10%, except in two compounds of Eu, whose values were 20 and 51% too high, but no tested crystal had a moment on a 4d or 5d metal."}, "notes": ["The indices and the reflectance, at normal incidence, hold well below the gap and above the vibrations, and the polarisability is by Clausius and Mossotti's relation. A single permittivity is a mean over directions, and the single index and the reflectance follow from the mean electronic permittivity. The principal indices are listed lowest first, and the birefringence is their spread.", "Tensors have x along a and y in the plane of a and b, and a Born tensor is that of the atom at its site's listed position, with a row for each direction of the field.", "The structure's stability wasn't tested in HSE06.", "The remaining notes are on the crystal's structure and ground state.", "r²SCAN can choose the wrong magnetic order, or give one to a crystal that really has none."], "caution": "Some of these results are doubtful; see the notes after them.", "structure": {"cell": {"a": 5.172, "c": 5.357}, "sites": [["Sr", "1a", 0, 0, 0], ["Rh", "2d", "1/3", "2/3", 0.5], ["O", "6k", 0.3725, 0, 0.3021]], "relaxed_in": "r²SCAN", "starting_structure": "a calculated one from the Alexandria database"}, "values": {"electronic_permittivity": 13.0, "refractive_index": 3.6, "principal_refractive_indices": [2.11, 4.153, 4.153], "birefringence": 2.042, "reflectance_below_the_gap": 0.32, "electronic_polarisability_Å3_per_formula_unit": 23.7, "electronic_permittivity_tensor": [[17.2, 0, 0], [0, 17.2, 0], [0, 0, 4.45]], "born_charges_e": [{"site": "Sr", "mean": 2.92, "tensor": [[2.15, 0, 0], [0, 2.15, 0], [0, 0, 4.44]]}, {"site": "Rh", "mean": 4.17, "tensor": [[5.12, 0, 0], [0, 5.12, 0], [0, 0, 2.25]]}, {"site": "O", "mean": -1.87, "tensor": [[-0.83, 0, 0.21], [0, -3.3, 0], [-0.5, 0, -1.49]]}]}, "ground_state": {"method": "r²SCAN", "program": "dft", "energy_above_hull_meV_per_atom": 34, "magnetic_order": "antiferromagnetic", "kind_of_order_is_decided_in_this_method": false}, "notes_on_the_results": {"notes": ["Where the gap without exact exchange is narrow or closed, as it is here, HSE06's electronic permittivity can be far off.", "The remaining notes are on the crystal's structure and ground state.", "The magnetic order is undecided, since the states that were compared may fill their orbitals differently.", "In its magnetic order, a distortion strains the crystal by up to 1.6% and shifts atoms by up to 0.04 Å, which is averaged out in the structure that is given.", "Without a U, the gap in r²SCAN of a compound with moments on an open d shell can be several times too narrow.", "The ground state leaves out spin–orbit coupling, which is strong on Rh, and can change or remove the moments, and with them the order and any gap."]}, "run_times": {"this_property": ["HSE06 single point (18 atoms, 36 k-points, spin-polarised): 40 s on 16 vCPUs (Intel Xeon).", "HSE06 DFPT permittivity and Born charges with their ground state (18 atoms, 36 k-points, further k-points of its own for the field's response, spin-polarised): 4.7 min on 32 vCPUs (AMD EPYC).", "Together these used 2.7 vCPU-hours."]}}